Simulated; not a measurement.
{"series": "I on O in SnO₂", "what_changes": "the dopant's concentration, and with it the shape of its ordered array", "about": "These values are gathered from the members' own records, and the series may have further members that aren't given here. A pair of members is compared in the methods that have both. The methods disagree on it if two put it in opposite orders, each by more than any stated margin, and it's otherwise too close to tell if one is within that margin. Signs are counted likewise. A percentage is null where the mean size is within the margin. Agreement between methods doesn't show that they're right.", "quantities": [{"quantity": "free electrons for each dopant, with holes negative", "methods_and_checks": ["Plane-wave PAW calculations in VASP 6.6.1 (our patched build) of ordered supercells with the undoped lattice, on r²SCAN's structures (with rVV10 in a layered host), with no spin–orbit coupling. Our own script unfolds their bands onto the host's."], "members": [{"member": "1.04% of the O sites (5.7×10²⁰ cm⁻³)", "note": "It lowers its site's symmetry to the point group m. Another site or form lies close, and the other methods might prefer it.", "r²SCAN": 1.0, "TASK": 1.0, "LAK": 1.0}, {"member": "2.08% of the O sites (1.1×10²¹ cm⁻³)", "note": "It lowers its site's symmetry to the point group m. Another site or form lies close, and the other methods might prefer it. In HSE06, r²SCAN, TASK and LAK its effect on the Fermi level is uncertain.", "HSE06": 1.0, "r²SCAN": 1.0, "TASK": 1.0, "LAK": 1.0}, {"member": "3.12% of the O sites (1.7×10²¹ cm⁻³)", "note": "It lowers its site's symmetry to the point group m. Here the host is distorted throughout the cell, which changes its bands too. Another site or form lies close, and the other methods might prefer it. In HSE06, r²SCAN, TASK and LAK its effect on the Fermi level is uncertain.", "HSE06": 1.0, "r²SCAN": 1.0, "TASK": 1.0, "LAK": 1.0}], "agreement": {"margin": 0.15, "all methods": {"on_each_member's_sign": {"agree": 3, "disagree": 0}, "on_each_pair's_order": {"agree": 0, "disagree": 0, "too_close_to_tell": 3}}, "TASK against r²SCAN": {"on_each_member's_sign": {"agree": 3, "disagree": 0}, "on_each_pair's_order": {"agree": 0, "disagree": 0, "too_close_to_tell": 3}, "mean_difference": 0.0, "mean_absolute_difference_as_percent_of_the_mean_size": 0.0, "mean_absolute_difference_in_changes_between_members_as_percent_of_their_mean_size": null}, "LAK against r²SCAN": {"on_each_member's_sign": {"agree": 3, "disagree": 0}, "on_each_pair's_order": {"agree": 0, "disagree": 0, "too_close_to_tell": 3}, "mean_difference": 0.0, "mean_absolute_difference_as_percent_of_the_mean_size": 0.0, "mean_absolute_difference_in_changes_between_members_as_percent_of_their_mean_size": null}, "HSE06 against r²SCAN": {"on_each_member's_sign": {"agree": 2, "disagree": 0}, "on_each_pair's_order": {"agree": 0, "disagree": 0, "too_close_to_tell": 1}, "mean_difference": 0.0, "mean_absolute_difference_as_percent_of_the_mean_size": 0.0, "mean_absolute_difference_in_changes_between_members_as_percent_of_their_mean_size": null}}}, {"quantity": "the change in the gap between the host's band edges, at the undoped lattice, in eV", "methods_and_checks": ["Plane-wave PAW calculations in VASP 6.6.1 (our patched build) of ordered supercells with the undoped lattice, on r²SCAN's structures (with rVV10 in a layered host), with no spin–orbit coupling. Our own script unfolds their bands onto the host's. None of these functionals has the carriers' dynamical screening, which narrows a real doped crystal's gap, and only the hybrid has part of their exchange. The gap's narrowing by carriers missed our check: for Si in β-Ga₂O₃ and Zn in GaAs, HSE06 gave only about 12% of that inferred from measurements, and the meta-GGAs about 5%. For 11 isovalent dopants in tetrahedral hosts and In₂O₃, HSE06's change of gap, with the lattice free, always had the measured sign, and a median error of 0.02 eV, or 18% (15 to 34% in the meta-GGAs). It missed our check on the differences between one host's dopants. The array's shape matters. For 147 dopants in two shapes of cell, scaled to one concentration, r²SCAN's change of gap differed by a median of 0.012 eV (28% of it), and for one in ten by over 0.04 eV, or more than its own size. The edges are the host's own, at Γ and at Γ, and each is the mean of any states that the dopant splits, at one k-point of the cell. Its own states, a split-off one or another valley may lie further into the gap."], "members": [{"member": "1.04% of the O sites (5.7×10²⁰ cm⁻³)", "note": "It lowers its site's symmetry to the point group m. Another site or form lies close, and the other methods might prefer it.", "r²SCAN": 0.053, "TASK": 0.049, "LAK": 0.059}, {"member": "2.08% of the O sites (1.1×10²¹ cm⁻³)", "note": "It lowers its site's symmetry to the point group m. Another site or form lies close, and the other methods might prefer it. In HSE06, r²SCAN, TASK and LAK its effect on the Fermi level is uncertain.", "HSE06": 0.025, "r²SCAN": 0.176, "TASK": 0.123, "LAK": 0.174}, {"member": "3.12% of the O sites (1.7×10²¹ cm⁻³)", "note": "It lowers its site's symmetry to the point group m. Here the host is distorted throughout the cell, which changes its bands too. Another site or form lies close, and the other methods might prefer it. In HSE06, r²SCAN, TASK and LAK its effect on the Fermi level is uncertain.", "HSE06": 0.09, "r²SCAN": 0.268, "TASK": 0.187, "LAK": 0.262}], "agreement": {"margin": 0.01, "all methods": {"on_each_member's_sign": {"agree": 3, "disagree": 0}, "on_each_pair's_order": {"agree": 3, "disagree": 0}}, "TASK against r²SCAN": {"on_each_member's_sign": {"agree": 3, "disagree": 0}, "on_each_pair's_order": {"agree": 3, "disagree": 0}, "mean_difference": -0.046, "mean_absolute_difference_as_percent_of_the_mean_size": 27.8, "mean_absolute_difference_in_changes_between_members_as_percent_of_their_mean_size": 35.8}, "LAK against r²SCAN": {"on_each_member's_sign": {"agree": 3, "disagree": 0}, "on_each_pair's_order": {"agree": 3, "disagree": 0}, "mean_difference": -0.000667, "mean_absolute_difference_as_percent_of_the_mean_size": 2.8, "mean_absolute_difference_in_changes_between_members_as_percent_of_their_mean_size": 5.6}, "HSE06 against r²SCAN": {"on_each_member's_sign": {"agree": 2, "disagree": 0}, "on_each_pair's_order": {"agree": 1, "disagree": 0}, "mean_difference": -0.165, "mean_absolute_difference_as_percent_of_the_mean_size": 74.1, "mean_absolute_difference_in_changes_between_members_as_percent_of_their_mean_size": 29.3}}}, {"quantity": "the change in the gap once the lattice is free, in eV", "methods_and_checks": ["Plane-wave PAW calculations in VASP 6.6.1 (our patched build) of ordered supercells with the undoped lattice, on r²SCAN's structures (with rVV10 in a layered host), with no spin–orbit coupling. Our own script unfolds their bands onto the host's. None of these functionals has the carriers' dynamical screening, which narrows a real doped crystal's gap, and only the hybrid has part of their exchange. The gap's narrowing by carriers missed our check: for Si in β-Ga₂O₃ and Zn in GaAs, HSE06 gave only about 12% of that inferred from measurements, and the meta-GGAs about 5%. For 11 isovalent dopants in tetrahedral hosts and In₂O₃, HSE06's change of gap, with the lattice free, always had the measured sign, and a median error of 0.02 eV, or 18% (15 to 34% in the meta-GGAs). It missed our check on the differences between one host's dopants. The array's shape matters. For 147 dopants in two shapes of cell, scaled to one concentration, r²SCAN's change of gap differed by a median of 0.012 eV (28% of it), and for one in ten by over 0.04 eV, or more than its own size. The edges are the host's own, at Γ and at Γ, and each is the mean of any states that the dopant splits, at one k-point of the cell. Its own states, a split-off one or another valley may lie further into the gap. To that is added the undoped host's change of gap, in r²SCAN, under the strain that would free the doped cell."], "members": [{"member": "1.04% of the O sites (5.7×10²⁰ cm⁻³)", "note": "It lowers its site's symmetry to the point group m. Another site or form lies close, and the other methods might prefer it.", "r²SCAN": -0.141, "TASK": -0.145, "LAK": -0.135}, {"member": "2.08% of the O sites (1.1×10²¹ cm⁻³)", "note": "It lowers its site's symmetry to the point group m. Another site or form lies close, and the other methods might prefer it. In HSE06, r²SCAN, TASK and LAK its effect on the Fermi level is uncertain.", "HSE06": -0.358, "r²SCAN": -0.207, "TASK": -0.26, "LAK": -0.209}, {"member": "3.12% of the O sites (1.7×10²¹ cm⁻³)", "note": "It lowers its site's symmetry to the point group m. Here the host is distorted throughout the cell, which changes its bands too. Another site or form lies close, and the other methods might prefer it. In HSE06, r²SCAN, TASK and LAK its effect on the Fermi level is uncertain.", "HSE06": -0.449, "r²SCAN": -0.271, "TASK": -0.351, "LAK": -0.277}], "agreement": {"margin": 0.01, "all methods": {"on_each_member's_sign": {"agree": 3, "disagree": 0}, "on_each_pair's_order": {"agree": 3, "disagree": 0}}, "TASK against r²SCAN": {"on_each_member's_sign": {"agree": 3, "disagree": 0}, "on_each_pair's_order": {"agree": 3, "disagree": 0}, "mean_difference": -0.0457, "mean_absolute_difference_as_percent_of_the_mean_size": 22.1, "mean_absolute_difference_in_changes_between_members_as_percent_of_their_mean_size": 58.5}, "LAK against r²SCAN": {"on_each_member's_sign": {"agree": 3, "disagree": 0}, "on_each_pair's_order": {"agree": 3, "disagree": 0}, "mean_difference": -0.000667, "mean_absolute_difference_as_percent_of_the_mean_size": 2.3, "mean_absolute_difference_in_changes_between_members_as_percent_of_their_mean_size": 9.2}, "HSE06 against r²SCAN": {"on_each_member's_sign": {"agree": 2, "disagree": 0}, "on_each_pair's_order": {"agree": 1, "disagree": 0}, "mean_difference": -0.164, "mean_absolute_difference_as_percent_of_the_mean_size": 68.8, "mean_absolute_difference_in_changes_between_members_as_percent_of_their_mean_size": 42.2}}}, {"quantity": "the Fermi level's depth into the conduction band, in eV", "methods_and_checks": ["Plane-wave PAW calculations in VASP 6.6.1 (our patched build) of ordered supercells with the undoped lattice, on r²SCAN's structures (with rVV10 in a layered host), with no spin–orbit coupling. Our own script unfolds their bands onto the host's. The rise of the absorption edge, or of the Fermi level over the valence edge, missed our check: for 10 donors in oxides and GaN, HSE06's was always above the measured one, by a median of 0.24 eV, or 82%, and the meta-GGAs' by 0.23 to 0.29 eV. It had the right order in 39 of the 41 pairs of one lab's samples that differ by over 0.05 eV. Between two shapes of cell, for 120 donors and acceptors in r²SCAN, the dopant's effect on the Fermi level differed by a median of 0.006 eV (2% of its depth), and for one in ten by over 0.04 eV (9%). Its effect on the mass differed by under 4% of the mass for nine in ten."], "members": [{"member": "1.04% of the O sites (5.7×10²⁰ cm⁻³)", "note": "It lowers its site's symmetry to the point group m. Another site or form lies close, and the other methods might prefer it.", "r²SCAN": 0.885, "TASK": 0.814, "LAK": 0.847}, {"member": "2.08% of the O sites (1.1×10²¹ cm⁻³)", "note": "It lowers its site's symmetry to the point group m. Another site or form lies close, and the other methods might prefer it. In HSE06, r²SCAN, TASK and LAK its effect on the Fermi level is uncertain.", "HSE06": 1.359, "r²SCAN": 1.296, "TASK": 1.218, "LAK": 1.254}, {"member": "3.12% of the O sites (1.7×10²¹ cm⁻³)", "note": "It lowers its site's symmetry to the point group m. Here the host is distorted throughout the cell, which changes its bands too. Another site or form lies close, and the other methods might prefer it. In HSE06, r²SCAN, TASK and LAK its effect on the Fermi level is uncertain.", "HSE06": 1.589, "r²SCAN": 1.497, "TASK": 1.421, "LAK": 1.46}], "agreement": {"margin": 0.03, "all methods": {"on_each_member's_sign": {"agree": 3, "disagree": 0}, "on_each_pair's_order": {"agree": 3, "disagree": 0}}, "TASK against r²SCAN": {"on_each_member's_sign": {"agree": 3, "disagree": 0}, "on_each_pair's_order": {"agree": 3, "disagree": 0}, "mean_difference": -0.075, "mean_absolute_difference_as_percent_of_the_mean_size": 6.1, "mean_absolute_difference_in_changes_between_members_as_percent_of_their_mean_size": 1.1}, "LAK against r²SCAN": {"on_each_member's_sign": {"agree": 3, "disagree": 0}, "on_each_pair's_order": {"agree": 3, "disagree": 0}, "mean_difference": -0.039, "mean_absolute_difference_as_percent_of_the_mean_size": 3.2, "mean_absolute_difference_in_changes_between_members_as_percent_of_their_mean_size": 0.8}, "HSE06 against r²SCAN": {"on_each_member's_sign": {"agree": 2, "disagree": 0}, "on_each_pair's_order": {"agree": 1, "disagree": 0}, "mean_difference": 0.0775, "mean_absolute_difference_as_percent_of_the_mean_size": 5.5, "mean_absolute_difference_in_changes_between_members_as_percent_of_their_mean_size": 14.4}}}, {"quantity": "the electrons' optical mass, in free electron masses", "methods_and_checks": ["Plane-wave PAW calculations in VASP 6.6.1 (our patched build) of ordered supercells with the undoped lattice, on r²SCAN's structures (with rVV10 in a layered host), with no spin–orbit coupling. Our own script unfolds their bands onto the host's. The masses missed our check against measured plasma energies: for 10 pairs of host and dopant, HSE06's median error was 32%, and the meta-GGAs' 19 to 34%. In HSE06, Mo in In₂O₃ got no mass, and counts as a miss. P in Ge was within 1%, Sn in In₂O₃ about 10% too light, C in GaAs 45% too heavy, and Nb in SrTiO₃ 65% too light. Two labs' masses for Al in ZnO themselves differ by a factor of 1.8. Between two shapes of cell, for 120 donors and acceptors in r²SCAN, the dopant's effect on the Fermi level differed by a median of 0.006 eV (2% of its depth), and for one in ten by over 0.04 eV (9%). Its effect on the mass differed by under 4% of the mass for nine in ten."], "members": [{"member": "1.04% of the O sites (5.7×10²⁰ cm⁻³)", "note": "It lowers its site's symmetry to the point group m. Another site or form lies close, and the other methods might prefer it.", "r²SCAN": 0.35, "TASK": 0.364, "LAK": 0.356}, {"member": "2.08% of the O sites (1.1×10²¹ cm⁻³)", "note": "It lowers its site's symmetry to the point group m. Another site or form lies close, and the other methods might prefer it. In HSE06, r²SCAN, TASK and LAK its effect on the Fermi level is uncertain.", "HSE06": 0.379, "r²SCAN": 0.408, "TASK": 0.415, "LAK": 0.41}, {"member": "3.12% of the O sites (1.7×10²¹ cm⁻³)", "note": "It lowers its site's symmetry to the point group m. Here the host is distorted throughout the cell, which changes its bands too. Another site or form lies close, and the other methods might prefer it. In HSE06, r²SCAN, TASK and LAK its effect on the Fermi level is uncertain.", "HSE06": 0.449, "r²SCAN": 0.49, "TASK": 0.497, "LAK": 0.49}], "agreement": {"margin": 0.04, "all methods": {"on_each_member's_sign": {"agree": 3, "disagree": 0}, "on_each_pair's_order": {"agree": 3, "disagree": 0}}, "TASK against r²SCAN": {"on_each_member's_sign": {"agree": 3, "disagree": 0}, "on_each_pair's_order": {"agree": 3, "disagree": 0}, "mean_difference": 0.00933, "mean_absolute_difference_as_percent_of_the_mean_size": 2.2, "mean_absolute_difference_in_changes_between_members_as_percent_of_their_mean_size": 5.0}, "LAK against r²SCAN": {"on_each_member's_sign": {"agree": 3, "disagree": 0}, "on_each_pair's_order": {"agree": 3, "disagree": 0}, "mean_difference": 0.00267, "mean_absolute_difference_as_percent_of_the_mean_size": 0.6, "mean_absolute_difference_in_changes_between_members_as_percent_of_their_mean_size": 4.3}, "HSE06 against r²SCAN": {"on_each_member's_sign": {"agree": 2, "disagree": 0}, "on_each_pair's_order": {"agree": 1, "disagree": 0}, "mean_difference": -0.035, "mean_absolute_difference_as_percent_of_the_mean_size": 7.8, "mean_absolute_difference_in_changes_between_members_as_percent_of_their_mean_size": 14.6}}}, {"quantity": "the electrons' optical mass over that of the undoped host's rigid bands with as many, less one, in %", "methods_and_checks": ["Plane-wave PAW calculations in VASP 6.6.1 (our patched build) of ordered supercells with the undoped lattice, on r²SCAN's structures (with rVV10 in a layered host), with no spin–orbit coupling. Our own script unfolds their bands onto the host's. Between two shapes of cell, for 120 donors and acceptors in r²SCAN, the dopant's effect on the Fermi level differed by a median of 0.006 eV (2% of its depth), and for one in ten by over 0.04 eV (9%). Its effect on the mass differed by under 4% of the mass for nine in ten."], "members": [{"member": "1.04% of the O sites (5.7×10²⁰ cm⁻³)", "note": "It lowers its site's symmetry to the point group m. Another site or form lies close, and the other methods might prefer it.", "r²SCAN": 2.0, "TASK": 2.0, "LAK": 2.0}, {"member": "2.08% of the O sites (1.1×10²¹ cm⁻³)", "note": "It lowers its site's symmetry to the point group m. Another site or form lies close, and the other methods might prefer it. In HSE06, r²SCAN, TASK and LAK its effect on the Fermi level is uncertain.", "HSE06": -2.0, "r²SCAN": 1.0, "TASK": 0.0, "LAK": 1.0}, {"member": "3.12% of the O sites (1.7×10²¹ cm⁻³)", "note": "It lowers its site's symmetry to the point group m. Here the host is distorted throughout the cell, which changes its bands too. Another site or form lies close, and the other methods might prefer it. In HSE06, r²SCAN, TASK and LAK its effect on the Fermi level is uncertain.", "HSE06": 5.0, "r²SCAN": 8.0, "TASK": 8.0, "LAK": 8.0}], "agreement": {"margin": 8.0, "all methods": {"on_each_member's_sign": {"agree": 0, "disagree": 0, "too_close_to_tell": 3}, "on_each_pair's_order": {"agree": 0, "disagree": 0, "too_close_to_tell": 3}}, "TASK against r²SCAN": {"on_each_member's_sign": {"agree": 0, "disagree": 0, "too_close_to_tell": 3}, "on_each_pair's_order": {"agree": 0, "disagree": 0, "too_close_to_tell": 3}, "mean_difference": -0.333, "mean_absolute_difference_as_percent_of_the_mean_size": null, "mean_absolute_difference_in_changes_between_members_as_percent_of_their_mean_size": null}, "LAK against r²SCAN": {"on_each_member's_sign": {"agree": 0, "disagree": 0, "too_close_to_tell": 3}, "on_each_pair's_order": {"agree": 0, "disagree": 0, "too_close_to_tell": 3}, "mean_difference": 0.0, "mean_absolute_difference_as_percent_of_the_mean_size": null, "mean_absolute_difference_in_changes_between_members_as_percent_of_their_mean_size": null}, "HSE06 against r²SCAN": {"on_each_member's_sign": {"agree": 0, "disagree": 0, "too_close_to_tell": 2}, "on_each_pair's_order": {"agree": 0, "disagree": 0, "too_close_to_tell": 1}, "mean_difference": -3.0, "mean_absolute_difference_as_percent_of_the_mean_size": null, "mean_absolute_difference_in_changes_between_members_as_percent_of_their_mean_size": null}}}, {"quantity": "the rise of the vertical absorption edge with electrons, at the undoped lattice, in eV", "methods_and_checks": ["Plane-wave PAW calculations in VASP 6.6.1 (our patched build) of ordered supercells with the undoped lattice, on r²SCAN's structures (with rVV10 in a layered host), with no spin–orbit coupling. Our own script unfolds their bands onto the host's. None of these functionals has the carriers' dynamical screening, which narrows a real doped crystal's gap, and only the hybrid has part of their exchange. The rise of the absorption edge, or of the Fermi level over the valence edge, missed our check: for 10 donors in oxides and GaN, HSE06's was always above the measured one, by a median of 0.24 eV, or 82%, and the meta-GGAs' by 0.23 to 0.29 eV. It had the right order in 39 of the 41 pairs of one lab's samples that differ by over 0.05 eV."], "members": [{"member": "1.04% of the O sites (5.7×10²⁰ cm⁻³)", "note": "It lowers its site's symmetry to the point group m. Another site or form lies close, and the other methods might prefer it.", "r²SCAN": 1.065, "TASK": 0.991, "LAK": 1.034}, {"member": "2.08% of the O sites (1.1×10²¹ cm⁻³)", "note": "It lowers its site's symmetry to the point group m. Another site or form lies close, and the other methods might prefer it. In HSE06, r²SCAN, TASK and LAK its effect on the Fermi level is uncertain.", "HSE06": 1.574, "r²SCAN": 1.663, "TASK": 1.535, "LAK": 1.62}, {"member": "3.12% of the O sites (1.7×10²¹ cm⁻³)", "note": "It lowers its site's symmetry to the point group m. Here the host is distorted throughout the cell, which changes its bands too. Another site or form lies close, and the other methods might prefer it. In HSE06, r²SCAN, TASK and LAK its effect on the Fermi level is uncertain.", "HSE06": 1.911, "r²SCAN": 2.001, "TASK": 1.849, "LAK": 1.958}], "agreement": {"margin": 0.03, "all methods": {"on_each_member's_sign": {"agree": 3, "disagree": 0}, "on_each_pair's_order": {"agree": 3, "disagree": 0}}, "TASK against r²SCAN": {"on_each_member's_sign": {"agree": 3, "disagree": 0}, "on_each_pair's_order": {"agree": 3, "disagree": 0}, "mean_difference": -0.118, "mean_absolute_difference_as_percent_of_the_mean_size": 7.5, "mean_absolute_difference_in_changes_between_members_as_percent_of_their_mean_size": 8.3}, "LAK against r²SCAN": {"on_each_member's_sign": {"agree": 3, "disagree": 0}, "on_each_pair's_order": {"agree": 3, "disagree": 0}, "mean_difference": -0.039, "mean_absolute_difference_as_percent_of_the_mean_size": 2.5, "mean_absolute_difference_in_changes_between_members_as_percent_of_their_mean_size": 1.3}, "HSE06 against r²SCAN": {"on_each_member's_sign": {"agree": 2, "disagree": 0}, "on_each_pair's_order": {"agree": 1, "disagree": 0}, "mean_difference": -0.0895, "mean_absolute_difference_as_percent_of_the_mean_size": 4.9, "mean_absolute_difference_in_changes_between_members_as_percent_of_their_mean_size": 0.3}}}, {"quantity": "the lattice's mean linear strain over the dopants' density, in Å³", "methods_and_checks": ["r²SCAN in VASP 6.6.1 (our patched build): the stress of an ordered supercell, relaxed at the undoped lattice, over the host's stiffness. Against measured lattices, for 17 dopants in Si, Ge, diamond, GaAs, GaSb and two oxides, the median error in the strain over the dopants' density was 0.25 Å³, or 9%, with every sign right, which passed our check. In those oxides, Nb's in SrTiO₃ was 1% too large, and Sn's in In₂O₃ 37% too small. It has no layered host."], "members": [{"member": "1.04% of the O sites (5.7×10²⁰ cm⁻³)", "note": "It lowers its site's symmetry to the point group m. Another site or form lies close, and the other methods might prefer it.", "r²SCAN": 10.01}, {"member": "2.08% of the O sites (1.1×10²¹ cm⁻³)", "note": "It lowers its site's symmetry to the point group m. Another site or form lies close, and the other methods might prefer it. In HSE06, r²SCAN, TASK and LAK its effect on the Fermi level is uncertain.", "r²SCAN": 9.89}, {"member": "3.12% of the O sites (1.7×10²¹ cm⁻³)", "note": "It lowers its site's symmetry to the point group m. Here the host is distorted throughout the cell, which changes its bands too. Another site or form lies close, and the other methods might prefer it. In HSE06, r²SCAN, TASK and LAK its effect on the Fermi level is uncertain.", "r²SCAN": 9.34}]}]}